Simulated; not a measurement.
{"formula": "MgMnV4O12", "space_group": "C2", "property": "electric field gradients and quadrupole couplings", "method": {"name": "r²SCAN+U (U = 1.7 eV on Mn and 1 eV on V)", "program": "dft", "known_error": "In our tests on 74 crystals, none a known magnet or with a U, 83 quadrupole couplings lay typically 10% from the measured ones, but small ones can be far off, and in four salts with nearly degenerate d orbitals Fe's Mössbauer splittings were mostly 1.6 to 3 times too large."}, "notes": ["The gradients are for atoms at rest. Vzz is the tensor's principal value of largest size. A coupling is the size of eQVzz/h, for the isotope's tabulated quadrupole moment Q (Stone, IAEA, INDC(NDS)-0833, 2021). A site's number counts its element's sites in the structure's order.", "The gradients are those of the magnetic state, whose order, uneven filling of the orbitals or slight distortion can give a site a gradient or an asymmetry that the structure's symmetry forbids. Where it makes a site's atoms differ, the largest is given. An NQR line leaves out the hyperfine field of that order, which would split it.", "The remaining notes are on the crystal's structure and ground state.", "In our tests on oxides of divalent Mn or Ni, the gap in r²SCAN with a U was mostly too narrow, by up to 1.8 eV.", "r²SCAN+U can choose the wrong magnetic order, or give one to a crystal that really has none."], "caution": "Some of these results are doubtful; see the notes after them.", "values": {"sites": {"Mg": {"Vzz_1e21_V_per_m2": -1.19, "asymmetry": 0.4, "isotope": "25Mg", "quadrupole_coupling_size_MHz": 5.72, "highest_NQR_line_MHz": 1.67}, "Mn": {"Vzz_1e21_V_per_m2": 2.7, "asymmetry": 0.61, "isotope": "55Mn", "quadrupole_coupling_size_MHz": 21.6, "highest_NQR_line_MHz": 6.08}, "V1": {"Vzz_1e21_V_per_m2": 6.26, "asymmetry": 0.51, "Vzz_axis": "at 77° to its shortest bond (to O)", "isotope": "51V", "quadrupole_coupling_size_MHz": 7.87, "highest_NQR_line_MHz": 1.64}, "V2": {"Vzz_1e21_V_per_m2": 3.64, "asymmetry": 0.86, "Vzz_axis": "at 83° to its shortest bond (to O)", "isotope": "51V", "quadrupole_coupling_size_MHz": 4.57, "highest_NQR_line_MHz": 0.903}, "O1": {"Vzz_1e21_V_per_m2": -5.24, "asymmetry": 0.34, "isotope": "17O", "quadrupole_coupling_size_MHz": 3.24, "highest_NQR_line_MHz": 0.952}, "O2": {"Vzz_1e21_V_per_m2": -3.76, "asymmetry": 0.4, "isotope": "17O", "quadrupole_coupling_size_MHz": 2.33, "highest_NQR_line_MHz": 0.678}, "O3": {"Vzz_1e21_V_per_m2": -2.8, "asymmetry": 0.86, "isotope": "17O", "quadrupole_coupling_size_MHz": 1.73, "highest_NQR_line_MHz": 0.469}, "O4": {"Vzz_1e21_V_per_m2": -4.22, "asymmetry": 0.76, "isotope": "17O", "quadrupole_coupling_size_MHz": 2.61, "highest_NQR_line_MHz": 0.718}, "O5": {"Vzz_1e21_V_per_m2": 1.84, "asymmetry": 0.94, "isotope": "17O", "quadrupole_coupling_size_MHz": 1.14, "highest_NQR_line_MHz": 0.303}, "O6": {"Vzz_1e21_V_per_m2": 3.79, "asymmetry": 0.44, "isotope": "17O", "quadrupole_coupling_size_MHz": 2.35, "highest_NQR_line_MHz": 0.68}}}, "structure": {"cell": {"a": 10.678, "b": 8.428, "c": 5.832, "beta": 112.27}, "sites": [["Mg", "2a", 0, -0.0043, 0], ["Mn", "2b", 0, 0.1985, 0.5], ["V", "4c", 0.203, 0.8515, 0.4601], ["V", "4c", 0.2067, 0.6549, 0.9693], ["O", "4c", 0.122, 0.1315, 0.8912], ["O", "4c", 0.1248, 0.0293, 0.4031], ["O", "4c", 0.1332, 0.3661, 0.4525], ["O", "4c", 0.1361, 0.7798, 0.1471], ["O", "4c", 0.143, 0.4827, 0.9453], ["O", "4c", 0.1536, 0.7406, 0.6678]], "relaxed_in": "r²SCAN+U (U = 1.7 eV on Mn and 1 eV on V)", "starting_structure": "a calculated one from the Materials Project"}, "ground_state": {"method": "r²SCAN+U", "program": "dft", "energy_above_hull_meV_per_atom": 81, "magnetic_order": "ferromagnetic", "kind_of_order_is_decided_in_this_method": false}, "notes_on_the_results": {"notes": ["By Löwdin's projections, V1's d orbitals hold 3.24 electrons, and dxy + dx²−y² − (dxz + dyz)/2 − dz² is +0.16, with z along the axis of Vzz; V2's d orbitals hold 3.24 electrons, and dxy + dx²−y² − (dxz + dyz)/2 − dz² is +0.22, with z along the axis of Vzz. These counts move charge from anions to cations, so they compare only between sites with like neighbours, and to about 0.03 electron. A positive imbalance makes Vzz more positive, but uneven p orbitals, which aren't counted, often outweigh it.", "Where the asymmetry is near 1, Vzz's sign and axis say little.", "The remaining notes are on the crystal's structure and ground state.", "Another structure of this formula, one from the Materials Project in space group C2 too but with its atoms arranged differently, lies 81 meV per atom below the crystal.", "The magnetic order is undecided, since the lowest states are too close to rank with confidence."]}, "run_times": {"this_property": ["r²SCAN+U single point with electric field gradients (18 atoms, 192 k-points, spin-polarised): 44 s on 16 vCPUs (AMD EPYC).", "r²SCAN+U single point (18 atoms, 192 k-points, spin-polarised): 57 s on 16 vCPUs (AMD EPYC).", "Together these used 27 vCPU-minutes."]}}